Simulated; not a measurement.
{"material": "amorphous Ti₅₈Ca₂₄Si₁₂W₆", "nominal_atomic_percent": {"Ca": 24.0, "Si": 12.0, "Ti": 58.0, "W": 6.0}, "how_its_cells_were_made": "The learned potential PET-MAD-S 1.6 cooled 6 melts of about 100 atoms (starting temperature 1800 to 2100 K) at 20 to 24 K/ps, with its pressure corrected to DFT's, to 45% of their starting temperature, and then to 300 K in a few ps. VASP, in r²SCAN at one k-point, without spin, then relaxed each glass's atoms and volume at 0 K. So fast a quench leaves more disorder than a real glass has, and the composition may really crystallise or unmix.", "caution": "Some of these results are doubtful; see the notes after them.", "cell": "Number 2 of 6. One cell's values scatter about the glass's.", "atoms_in_the_cell": {"Ca": 24, "Si": 12, "Ti": 58, "W": 6}, "structure": {"method": "A learned potential's quench, relaxed in r²SCAN by VASP.", "cubic_cell_side_angstrom": 12.966, "positions_angstrom": {"Ca": [[6.76, 6.93, 11.45], [8.26, 6.78, 1.61], [4.55, 6.43, 1.67], [1.78, 4.24, 3.11], [12.39, 2.88, 11.76], [11.54, 5.98, 6.37], [2.22, 5.86, 6.67], [8.77, 4.14, 11.64], [10.75, 7.17, 11.84], [11.34, 2.54, 5.23], [10.15, 2.04, 1.36], [1.87, 4.11, 9.48], [8.52, 4.11, 4.07], [0.38, 0.75, 3.1], [6.58, 3.11, 1.15], [0.65, 1.27, 7.65], [3.55, 0.76, 5.77], [4.37, 0.95, 2.35], [3.85, 4.14, 12.28], [2.0, 1.05, 12.81], [5.1, 3.9, 4.81], [1.05, 6.07, 12.55], [11.51, 5.37, 2.05], [10.69, 3.82, 8.85]], "Si": [[1.37, 8.72, 7.58], [4.87, 1.33, 11.96], [6.79, 6.5, 4.43], [0.11, 8.82, 11.3], [3.54, 11.34, 0.88], [6.98, 1.54, 5.2], [9.92, 1.37, 10.83], [3.8, 7.11, 11.7], [4.5, 4.08, 8.07], [12.06, 12.87, 0.34], [1.65, 12.71, 9.99], [12.6, 5.89, 9.66]], "Ti": [[9.08, 7.89, 4.48], [7.67, 0.0, 7.51], [2.03, 8.83, 5.0], [2.01, 10.99, 6.38], [1.49, 7.74, 2.52], [4.46, 10.14, 5.16], [5.79, 3.09, 10.19], [3.56, 1.51, 9.71], [11.25, 10.36, 12.89], [2.54, 11.4, 3.63], [2.05, 7.38, 9.73], [9.68, 8.35, 7.04], [3.79, 11.73, 11.24], [7.51, 1.23, 11.74], [4.36, 7.44, 4.71], [8.32, 10.7, 6.46], [5.93, 10.61, 7.87], [10.23, 0.77, 8.1], [8.83, 12.1, 10.04], [0.01, 10.14, 3.49], [6.67, 8.58, 5.97], [10.54, 10.35, 4.63], [6.6, 7.8, 8.55], [9.21, 0.0, 5.05], [7.77, 10.25, 1.15], [8.51, 9.59, 9.13], [5.75, 1.95, 7.63], [5.21, 9.51, 12.95], [3.63, 9.32, 2.51], [1.94, 10.03, 9.8], [9.32, 12.37, 12.84], [4.44, 9.06, 10.1], [6.41, 12.02, 5.11], [10.51, 12.03, 2.48], [8.47, 2.86, 6.94], [7.09, 4.85, 8.65], [10.36, 9.22, 2.16], [8.71, 9.67, 11.78], [0.93, 11.08, 1.35], [12.28, 9.31, 6.2], [12.32, 12.01, 5.69], [0.16, 11.18, 8.29], [10.98, 10.15, 10.27], [6.15, 12.22, 0.09], [5.85, 0.25, 9.8], [7.68, 12.93, 2.43], [2.39, 9.11, 12.6], [3.63, 11.99, 8.49], [3.97, 8.45, 7.46], [11.92, 12.78, 10.42], [6.47, 10.75, 10.77], [12.13, 8.24, 8.81], [9.35, 6.79, 9.03], [10.61, 11.09, 7.78], [11.94, 7.83, 3.73], [0.65, 11.28, 11.9], [8.3, 10.65, 3.71], [6.31, 8.81, 3.23]], "W": [[5.59, 6.14, 6.77], [4.46, 6.3, 9.32], [12.78, 8.62, 0.99], [5.62, 11.16, 2.5], [8.26, 6.03, 6.64], [7.97, 2.0, 9.24]]}}, "density": {"method": "The volume that VASP's r²SCAN gave after the learned potential's quench.", "known_error": "Against 31 measured amorphous metals it was 3% high on average, and its root-mean-square error in a change was 9%.", "g_per_cm3": 3.94}, "resistivity": {"method": "Calculated by the Kubo–Greenwood formula, in r²SCAN without spin, by our plane-wave PAW DFT code, at 500 eV on a shifted 3×3×3 mesh. The formula's delta function is broadened to a half-width of 0.1 eV at 1/e of its height. The conductivity is averaged over the axes. The structure is VASP's relaxed one, with no thermal motion, so the temperature enters only by the Fermi function. Spin–orbit coupling, localisation beyond the cell, and a real sample's impurities, voids and surfaces are left out.", "known_error": "It narrowly missed our bar on 93 measured amorphous metals with under 40% of Mn, Fe and Co. It was about 10% low on average, and the root-mean-square error of the logarithm was 26% (32% among films), against 53% for one constant. By a split made afterwards, the 71 that are based on transition metals give 21% against 28%, with 83% of clearly different pairs in the right order, where our bar is 85%. All ten that measure over 300 µΩ cm came out at 0.4 to 0.7 of that. Only one of the 93 held nitrogen, and none was a boride or phosphide of an early transition metal.", "at_300_k_microohm_cm": 238.0, "at_other_broadenings_microohm_cm": {"0.05 eV": 244.0, "0.2 eV": 235.0, "0.4 eV": 225.0}, "notes_on_the_results": {"cautions": ["The ten checked alloys that were calculated at over 200 µΩ cm came out at 0.5 to 1.4 of their measured values, and mostly too low."]}}, "density_of_states": {"method": "Our sums over the same levels, in r²SCAN without spin, by our plane-wave PAW DFT code, each broadened by exp(−x²/s²) with s = 0.15 eV, and counting both spins.", "known_error": "It wasn't checked against measurements. A measured Sommerfeld coefficient is larger than the bare one, by the electrons' coupling to vibrations and spins.", "at_the_fermi_level_per_ev_and_atom": 1.0}, "notes_on_the_results": {"caution": ["Some or all of this alloy's cells have partly unmixed, into domains about as wide as a cell. So the values can depend on the cell's size, and needn't be a uniform glass's."]}, "run_times": ["r²SCAN ground state and Kubo–Greenwood sums in our DFT code (100 atoms): 454 s on 16 vCPUs (AMD EPYC)."]}